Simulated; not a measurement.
{"formula": "Cs2SCl6", "space_group": "Fm-3m", "property": "band gap", "method": {"name": "HSE06, without phonons or spin–orbit coupling, but for the values that name the coupling", "program": "dft", "known_error": "In our tests on 150 semiconductors to which it gave 1 to 4 eV, HSE06 missed the measured gap by 0.3 eV on average, and was up to about 1 eV too narrow in ionic ones."}, "structure": {"cell": {"a": 10.121}, "sites": [["Cs", "8c", 0.25, 0.25, 0.25], ["S", "4a", 0, 0, 0], ["Cl", "24e", 0.231, 0, 0]], "relaxed_in": "r²SCAN+rVV10", "starting_structure": "a calculated one, made by putting other elements into a structure from the Materials Project or the Crystallography Open Database and relaxing it with the learned potential PET-OMat"}, "values": {"band_gap_eV": 2.93, "gap_type": "indirect", "valence_top_at": "W", "conduction_bottom_at": "L", "least_direct_gap_eV": 3.14, "least_direct_gap_at": "L", "band_gap_with_spin_orbit_eV": 2.93}, "ground_state": {"method": "r²SCAN+rVV10", "program": "dft", "energy_above_hull_meV_per_atom": 0, "band_gap_eV": 2.36, "magnetic_order": "none"}, "notes_on_the_results": {"notes": ["Spin–orbit coupling doesn't change the gap in r²SCAN on this structure, and so is taken not to change HSE06's."]}, "run_times": {"this_property": ["HSE06 single point (9 atoms, 4×4×4 k-mesh): 9 s on 16 vCPUs (AMD EPYC).", "r²SCAN single point, 2 runs (9 atoms): 5 s (4×4×4 k-mesh) and 7 s (6×6×6 k-mesh) on 4 vCPUs (AMD EPYC).", "r²SCAN single point with band energies, 2 runs (9 atoms, 4×4×4 k-mesh): 7 s (bands at 21 k-points) and 7 s (bands at 13 k-points) on 4 vCPUs (AMD EPYC).", "r²SCAN+SOC single point with band energies (9 atoms, 4×4×4 k-mesh, with a search for the band edges over many further k-points): 6 s on 16 vCPUs (AMD EPYC).", "Together these used 5.7 vCPU-minutes.", "Of these, the runs added for a study of the band edges with spin–orbit coupling (methods run: r²SCAN, r²SCAN+SOC) used 3.3 vCPU-minutes.", "A calculation may also rest on runs that weren't added for it."]}}